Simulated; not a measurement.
{"formula": "Fe14CoIr", "space_group": "Cmmm", "property": "magnetocrystalline anisotropy and orbital moments", "method": {"name": "r²SCAN with spin–orbit coupling, in the projected form, by second variation, summed by tetrahedra, without the spins' canting", "program": "dft", "known_error": "On 20 ferromagnetic metals in our tests, given their measured structures and orders, it had the measured easy direction for 16 and the anisotropy constant within a factor of two for 10, but another order can reverse its sign. r²SCAN has no unique form for spins that can tilt. On 60 random magnets with small cells, in the DFT code but with smearing, older PAW data and coarser k-meshes, the spin–orbit part in its multicollinear form, which we trust less, differed from the projected form's by a median of 21%, and had the other sign for 6."}, "notes": ["The anisotropy field is 2K/M, the magnetic hardness is √(K/μ₀M²), and the bound on the energy product is for a coercivity as large as that field.", "The anisotropy is for 0 K, and includes the dipolar energy. We haven't tested the orbital moments against measurements.", "An element's sites are numbered as they come in the structure.", "The remaining notes are on the crystal's structure and ground state.", "r²SCAN puts the magnetic metals Cr, Fe and Co too low in energy beside many of their compounds, so one that has been made can seem unstable, most of all where that element is among its competing phases.", "The magnetic orders were compared without spin–orbit coupling, which is strong on Ir, and can change which is lowest.", "r²SCAN can give a metal moments that are too large, or that the real one lacks, and can choose the wrong order."], "caution": "Some of these results are doubtful; see the notes after them.", "structure": {"cell": {"a": 5.758, "b": 8.167, "c": 8.123}, "sites": [["Fe", "2a", 0, 0, 0], ["Fe", "2b", 0.5, 0, 0], ["Fe", "4e", 0.25, 0.25, 0], ["Fe", "4f", 0.25, 0.25, 0.5], ["Fe", "8n", 0, 0.2484, 0.2472], ["Fe", "8o", 0.2563, 0, 0.2476], ["Co", "2c", 0.5, 0, 0.5], ["Ir", "2d", 0, 0, 0.5]], "relaxed_in": "r²SCAN", "starting_structure": "a calculated one from the Alexandria database"}, "values": {"anisotropy_constant_MJ_per_m3": 0.14, "anisotropy_energy_meV_per_magnetic_atom": 0.011, "easy_axis": "b", "hard_axis": "a", "direction_is_clear_of_the_k_point_error": true, "anisotropy_field_T": 0.14, "magnetic_hardness_parameter": 0.17, "bound_on_the_energy_product_kJ_per_m3": 262, "spin_magnetisation_T": 2.44, "orbital_moments_μB": {"spins along b": {"Fe1": 0.05, "Fe2": 0.051, "Fe3": 0.048, "Fe4": 0.053, "Fe5": 0.05, "Fe6": 0.066, "Co": 0.07, "Ir": 0.052}, "spins along c": {"Fe1": 0.044, "Fe2": 0.045, "Fe3": 0.048, "Fe4": 0.088, "Fe5": 0.049, "Fe6": 0.05, "Co": 0.071, "Ir": 0.053}}}, "ground_state": {"method": "r²SCAN", "program": "dft", "energy_above_hull_meV_per_atom": 6, "magnetic_order": "ferromagnetic"}, "notes_on_the_results": {"notes": ["Spin–orbit coupling is added to the collinear state by second variation. In r²SCAN the spin moments within atomic spheres are Fe1 2.83, Fe2 2.73, Fe3 2.81, Fe4 2.94, Fe5 2.77, Fe6 2.87, Co 1.94, Ir 0.69 μB. The magnetic atoms are taken to be those of Fe1, Fe2, Fe3, Fe4, Fe5, Fe6 and Co.", "The easiest direction is b. Spins along c cost 0.0111 meV per magnetic atom more, and along a, the hardest, 0.0218. The barrier between the first two is K = 0.139 MJ/m³, to within about 0.026 from the k-points and how they are summed.", "In meV per magnetic atom, the energy along c less that along b is made of +0.0076 from spin–orbit coupling in second variation with smearing, +0.0036 from removing the smearing and −0.0002 from the dipolar fields between the atoms (without a sample's shape). Half the change in each element's spin–orbit energy is Fe +0.0329, Co +0.0002, Ir −0.0324. That splits what two elements cause together equally between them, and would add up to the first part if second order were exact. Here the shares add up to +0.0007, which is far from it, so they are at best a rough guide to which element causes the anisotropy.", "Orbital moments are means over a site's atoms, projected on orthogonalised (Löwdin) atomic orbitals, in second variation, and positive where parallel to the atom's spin.", "The elements' parts nearly cancel, so second variation may be far off a self-consistent result.", "The dipolar part is summed over the spin density of the run without spin–orbit coupling. It leaves out each atom's field on itself, taking an atom to be all the points that lie nearest to it.", "In its projected form, r²SCAN sees the spin density only along the direction that is being tested, so a tilt of the spins away from that direction has no exchange field. Symmetry lets the spins cant when they lie along some of these directions. The projected form leaves out the energy of that canting, which can exceed the whole anisotropy, and reverse its sign.", "The finest k-mesh has 6,912 points. The directions' energies are summed on it by tetrahedra, which have no smearing but converge more slowly with the k-mesh. The density, the spin and orbital moments and the elements' shares have a Gaussian smearing of 0.1 eV. The PAW data and the cutoff, of 627 eV, are the defaults of the DFT code."]}, "run_times": {"this_property": ["r²SCAN single point (16 atoms, 256 k-points, spin-polarised): 47 s on 8 vCPUs (Intel Xeon).", "NumPy and SciPy, dipolar sum over the spin density: 7 s on 8 vCPUs (Intel Xeon).", "r²SCAN single point with force-theorem magnetic anisotropy, continued from the converged state, 2 runs (16 atoms, 256 k-points, spin-polarised): 9.7 min (2,048-point k-mesh for the non-self-consistent bands) and 22 min (6,912-point k-mesh for the non-self-consistent bands) on 8 vCPUs (Intel Xeon).", "Together these used 4.4 vCPU-hours."]}}